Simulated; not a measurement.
{"material": "TiAl(101) on La₂SiO₅(−101) (X1 oxyorthosilicate structure)", "family": "metal films on ceramics with which they would react", "design": {"metal": "TiAl(101)", "substrate": "La2SiO5(-101)"}, "interface": "TiAl(101) on La₂SiO₅(−101) (X1 oxyorthosilicate structure)", "metal_structure": "L1₀", "model": "A clean film on a clean face, at 0 K. It is strained to a common cell with at least six of its atoms to a layer, and never to a smaller one or a multiple of that, even where the two lattices match, so it usually meets the face at many different sites. The work of adhesion is the work to part them, or twice the metal's surface energy if that is less. The contact angle follows from it by the Young–Dupré equation.", "method": "r²SCAN+rVV10 with PAW at 450 eV, in the DFT code. The learned potential PET-MAD searched for the face's reconstruction and the film's placing, and DFT relaxed the lowest that it found, with the ceramic's lower half held and the film's outer layers rigid. There is no dipole correction. Each material's crystal and surface energy, and an insulator's band edges, were calculated once beforehand, and aren't among this design's timed runs.", "check_against_measurements": {"summary": "This method failed its check. On 45 pairs that would react, changes in the work of adhesion were 1.3 J/m² from those of liquid drops, mostly read at second hand, where 0.45 was allowed and predicting none gives 0.94. Under half of the large changes had the right sign. The drops' works were divided by 0.78, for temperature. A real drop lies on the products of its reaction, while this film lies on the unreacted crystal. The angle was not scored, and the height and any barrier are unchecked.", "properties": {}}, "warnings": ["The film is perfectly ordered, and none of its elements is let gather at a face. Its contact angle is only formal."], "caution": "Some of these results are doubtful; see the notes after them.", "work_of_adhesion_J_per_m2": 1.33, "work_to_part_J_per_m2": 1.33, "work_to_part_before_sides_relax_J_per_m2": 2.1, "work_to_part_by_PET_MAD_J_per_m2": 1.11, "given_back_as_sides_relax_J_per_m2": {"film": 0.3, "ceramic": 0.47}, "contact_angle_degrees": 110, "metal_surface_energy_J_per_m2": 2.05, "ceramic_surface_energy_mean_of_both_faces_J_per_m2": 0.92, "first_layer_above_highest_ceramic_atom_angstrom": 1.51, "first_layer_to_nearest_ceramic_atom": {"Al–O": {"least_angstrom": 1.95, "mean_angstrom": 3.11, "film_atoms": 10, "film_atoms_near_the_least": 2, "near_means_within_angstrom": 0.35}, "Al–La": {"least_angstrom": 3.17, "mean_angstrom": 3.41, "film_atoms": 10, "film_atoms_near_the_least": 8, "near_means_within_angstrom": 0.35}, "Al–Si": {"least_angstrom": 3.34, "mean_angstrom": 3.99, "film_atoms": 10, "film_atoms_near_the_least": 3, "near_means_within_angstrom": 0.35}, "Ti–O": {"least_angstrom": 1.92, "mean_angstrom": 2.27, "film_atoms": 10, "film_atoms_near_the_least": 8, "near_means_within_angstrom": 0.35}, "Ti–La": {"least_angstrom": 2.95, "mean_angstrom": 3.45, "film_atoms": 10, "film_atoms_near_the_least": 2, "near_means_within_angstrom": 0.35}, "Ti–Si": {"least_angstrom": 2.91, "mean_angstrom": 3.73, "film_atoms": 10, "film_atoms_near_the_least": 3, "near_means_within_angstrom": 0.35}}, "in_the_top_angstrom_of_a_cell_of_the_bare_face": "5 O and 2 La", "area_angstrom2": 144.9, "film_principal_strains": [0.0638, -0.0163], "angle_as_laid_between_film_shortest_in_plane_bond_and_face_shortest_repeat_degrees": 0.0, "k_mesh": [3, 2, 1], "electron_barrier_with_HSE06_edges_eV": 1.9, "ceramic_HSE06_gap_on_its_mesh_eV": 6.28, "barrier_range_over_the_middle_atoms_eV": 0.98, "barrier_definition": "The bulk's HSE06 conduction edge, lined up on the electrostatic potential at the slab's middle atoms, less the slab's r²SCAN+rVV10 Fermi level. The range is the span of those atoms' line-ups. That span is between single sites of a thin, relaxed slab, and isn't the mean's error. In 173 test designs the innermost atoms alone moved the mean by at most about 0.25 eV.", "bulk_HSE06_and_r2SCAN_edges_seconds_on_16_CPUs": 377, "crystals": ["La₂SiO₅ is indexed in P21/c, with a = 9.288 Å, b = 7.463 Å, c = 7.031 Å, β = 108.5°, as DFT relaxed it. It started from the Materials Project's entry mp-5152, which PET-MAD relaxed first.", "TiAl is indexed in P4/mmm, with a = 2.806 Å, c = 4.057 Å, as DFT relaxed it. It started from the Materials Project's entry mp-1953, which PET-MAD relaxed first."], "structure_relaxed_by_PET_MAD": {"cell_angstrom": [[-9.705, 0.0, 0.0], [0.0, -14.926, 0.0], [0.0, 0.0, 31.574]], "elements": ["O", "O", "O", "O", "O", "O", "O", "O", "O", "O", "La", "La", "La", "La", "Si", "Si", "Si", "Si", "La", "La", "La", "La", "O", "O", "O", "O", "O", "O", "O", "O", "O", "O", "O", "O", "O", "O", "O", "O", "O", "O", "O", "O", "La", "La", "La", "La", "Si", "Si", "Si", "Si", "La", "La", "La", "La", "O", "O", "O", "O", "O", "O", "O", "O", "O", "O", "O", "O", "O", "O", "O", "O", "O", "O", "O", "O", "La", "La", "La", "La", "Si", "Si", "Si", "Si", "La", "La", "La", "La", "O", "O", "O", "O", "O", "O", "O", "O", "O", "O", "O", "O", "O", "O", "O", "O", "O", "O", "O", "O", "La", "La", "La", "La", "Si", "Si", "Si", "Si", "La", "La", "La", "La", "O", "O", "O", "O", "O", "O", "O", "O", "O", "O", "Ti", "Ti", "Ti", "Ti", "Ti", "Ti", "Ti", "Ti", "Ti", "Ti", "Al", "Al", "Al", "Al", "Al", "Al", "Al", "Al", "Al", "Al", "Ti", "Ti", "Ti", "Ti", "Ti", "Ti", "Ti", "Ti", "Ti", "Ti", "Al", "Al", "Al", "Al", "Al", "Al", "Al", "Al", "Al", "Al", "Ti", "Ti", "Ti", "Ti", "Ti", "Ti", "Ti", "Ti", "Ti", "Ti", "Al", "Al", "Al", "Al", "Al", "Al", "Al", "Al", "Al", "Al", "Ti", "Ti", "Ti", "Ti", "Ti", "Ti", "Ti", "Ti", "Ti", "Ti", "Al", "Al", "Al", "Al", "Al", "Al", "Al", "Al", "Al", "Al"], "positions_angstrom": [[-1.15, -6.846, 5.5], [-1.15, -14.309, 5.5], [-4.599, -3.569, 5.762], [-4.599, -11.032, 5.762], [-7.136, -4.725, 5.928], [-7.136, -12.188, 5.928], [-2.465, -1.864, 6.047], [-2.465, -9.327, 6.047], [-7.154, -0.92, 6.165], [-7.154, -8.383, 6.165], [-2.511, -4.778, 6.361], [-2.511, -12.241, 6.361], [-8.574, -6.558, 6.425], [-8.574, -14.021, 6.425], [-1.699, -0.537, 6.542], [-1.699, -8.0, 6.542], [-5.698, -4.396, 6.633], [-5.698, -11.859, 6.633], [-8.412, -2.763, 6.858], [-8.412, -10.226, 6.858], [-4.842, -1.312, 6.825], [-4.842, -8.775, 6.825], [-0.263, -4.585, 7.126], [-0.263, -12.048, 7.126], [-4.922, -5.688, 7.206], [-4.922, -13.15, 7.206], [-0.341, -0.945, 7.402], [-0.341, -8.408, 7.402], [-2.771, -7.141, 7.454], [-2.771, -14.604, 7.454], [-6.142, -3.252, 7.765], [-6.142, -10.715, 7.765], [-2.663, -4.26, 8.635], [-2.663, -11.723, 8.635], [-6.057, -0.319, 8.937], [-6.057, -7.782, 8.937], [-8.469, -6.477, 8.927], [-8.469, -13.94, 8.927], [-3.936, -1.86, 9.116], [-3.936, -9.323, 9.116], [-8.627, -2.799, 9.195], [-8.627, -10.262, 9.195], [-3.975, -6.371, 9.443], [-3.975, -13.834, 9.443], [-0.358, -4.665, 9.576], [-0.358, -12.128, 9.576], [-3.194, -3.145, 9.734], [-3.194, -10.608, 9.734], [-7.126, -6.886, 9.789], [-7.126, -14.349, 9.789], [-0.274, -0.926, 9.946], [-0.274, -8.388, 9.946], [-6.35, -2.574, 10.086], [-6.35, -10.037, 10.086], [-1.666, -6.518, 10.34], [-1.666, -13.981, 10.34], [-6.379, -5.594, 10.385], [-6.379, -13.058, 10.385], [-1.83, -2.76, 10.556], [-1.83, -10.223, 10.556], [-4.241, -4.008, 10.637], [-4.241, -11.471, 10.637], [-7.688, -0.508, 10.896], [-7.688, -7.971, 10.896], [-4.146, -6.954, 11.897], [-4.146, -14.377, 11.82], [-7.626, -3.312, 12.054], [-7.582, -10.992, 12.197], [-0.195, -4.776, 12.225], [-0.286, -12.2, 12.184], [-5.514, -1.778, 12.349], [-5.486, -9.322, 12.383], [-0.404, -0.942, 12.405], [-0.392, -8.473, 12.44], [-5.371, -4.869, 12.699], [-5.44, -12.321, 12.646], [-1.814, -6.57, 12.763], [-1.84, -14.027, 12.735], [-4.692, -0.534, 12.913], [-4.679, -8.07, 12.984], [-8.563, -4.243, 13.0], [-8.657, -11.855, 13.068], [-1.78, -2.837, 13.099], [-1.748, -10.319, 13.118], [-7.886, -1.082, 13.224], [-7.883, -8.649, 13.304], [-3.088, -4.716, 13.583], [-3.169, -12.189, 13.555], [-7.597, -5.356, 13.623], [-7.994, -13.195, 13.678], [-3.323, -1.019, 13.664], [-3.314, -8.54, 13.758], [-5.682, -7.219, 13.956], [-5.61, -14.551, 13.921], [-9.184, -3.148, 14.075], [-9.21, -10.766, 14.174], [-5.326, -4.311, 15.209], [-5.702, -11.712, 14.992], [-9.163, -0.45, 15.471], [-8.966, -7.129, 15.113], [-1.867, -6.629, 15.342], [-1.945, -14.235, 15.499], [-6.162, -1.705, 15.534], [-7.126, -9.417, 15.611], [-2.105, -2.74, 15.592], [-1.913, -10.402, 15.607], [-6.869, -6.278, 15.919], [-7.07, -13.838, 15.958], [-3.137, -4.723, 16.121], [-3.386, -12.204, 15.931], [-6.068, -3.184, 16.173], [-6.234, -10.649, 16.123], [-0.426, -6.692, 16.135], [-0.573, -14.528, 16.322], [-3.743, -1.013, 16.12], [-3.12, -8.515, 16.317], [-9.532, -2.775, 16.418], [-9.451, -10.467, 16.626], [-4.894, -7.134, 17.0], [-4.861, -13.859, 16.914], [-9.984, -5.22, 16.851], [-9.553, -13.164, 16.831], [-4.986, -3.068, 17.438], [-4.849, -10.308, 16.937], [-7.457, -3.908, 16.51], [-7.205, -11.627, 17.037], [-0.961, -0.489, 17.678], [-0.598, -7.996, 17.124], [-14.648, -16.688, 19.228], [-19.536, -16.591, 19.329], [-14.699, -19.436, 19.215], [-19.616, -19.724, 19.046], [-14.726, -22.305, 18.864], [-19.606, -22.673, 19.042], [-14.602, -25.424, 19.008], [-19.559, -25.528, 19.598], [-14.592, -28.709, 18.829], [-19.444, -28.397, 18.942], [-12.263, -15.164, 19.212], [-17.088, -15.156, 19.139], [-12.134, -18.121, 19.258], [-17.3, -18.107, 19.264], [-12.309, -21.015, 19.295], [-17.148, -21.066, 19.263], [-12.292, -24.075, 19.378], [-17.135, -23.995, 19.252], [-12.214, -26.994, 19.191], [-17.129, -26.868, 19.036], [-11.446, -16.558, 21.487], [-16.327, -16.605, 21.453], [-11.44, -19.583, 21.526], [-16.301, -19.554, 21.479], [-11.443, -22.546, 21.511], [-16.288, -22.529, 21.503], [-11.483, -25.55, 21.571], [-16.317, -25.546, 21.422], [-11.424, -28.537, 21.41], [-16.279, -28.522, 21.392], [-13.889, -15.07, 21.44], [-18.707, -15.036, 21.425], [-13.868, -18.076, 21.481], [-18.764, -18.134, 21.496], [-13.896, -21.057, 21.444], [-18.738, -21.066, 21.437], [-13.933, -24.008, 21.44], [-18.703, -23.938, 21.53], [-13.894, -27.06, 21.372], [-18.702, -27.136, 21.499], [-13.086, -16.58, 23.766], [-17.938, -16.58, 23.766], [-13.086, -19.565, 23.766], [-17.938, -19.565, 23.766], [-13.086, -22.55, 23.766], [-17.938, -22.55, 23.766], [-13.086, -25.536, 23.766], [-17.938, -25.536, 23.766], [-13.086, -28.521, 23.766], [-17.938, -28.521, 23.766], [-15.512, -15.088, 23.766], [-20.364, -15.088, 23.766], [-15.512, -18.073, 23.766], [-20.364, -18.073, 23.766], [-15.512, -21.058, 23.766], [-20.364, -21.058, 23.766], [-15.512, -24.043, 23.766], [-20.364, -24.043, 23.766], [-15.512, -27.028, 23.766], [-20.364, -27.028, 23.766], [-14.656, -16.58, 26.074], [-19.508, -16.58, 26.074], [-14.656, -19.565, 26.074], [-19.508, -19.565, 26.074], [-14.656, -22.55, 26.074], [-19.508, -22.55, 26.074], [-14.656, -25.536, 26.074], [-19.508, -25.536, 26.074], [-14.656, -28.521, 26.074], [-19.508, -28.521, 26.074], [-12.23, -15.088, 26.074], [-17.082, -15.088, 26.074], [-12.23, -18.073, 26.074], [-17.082, -18.073, 26.074], [-12.23, -21.058, 26.074], [-17.082, -21.058, 26.074], [-12.23, -24.043, 26.074], [-17.082, -24.043, 26.074], [-12.23, -27.028, 26.074], [-17.082, -27.028, 26.074]]}, "structure_relaxed_by_DFT": {"cell_angstrom": [[-9.705, 0.0, 0.0], [0.0, -14.926, 0.0], [0.0, 0.0, 31.574]], "elements": ["O", "O", "O", "O", "O", "O", "O", "O", "O", "O", "La", "La", "La", "La", "Si", "Si", "Si", "Si", "La", "La", "La", "La", "O", "O", "O", "O", "O", "O", "O", "O", "O", "O", "O", "O", "O", "O", "O", "O", "O", "O", "O", "O", "La", "La", "La", "La", "Si", "Si", "Si", "Si", "La", "La", "La", "La", "O", "O", "O", "O", "O", "O", "O", "O", "O", "O", "O", "O", "O", "O", "O", "O", "O", "O", "O", "O", "La", "La", "La", "La", "Si", "Si", "Si", "Si", "La", "La", "La", "La", "O", "O", "O", "O", "O", "O", "O", "O", "O", "O", "O", "O", "O", "O", "O", "O", "O", "O", "O", "O", "La", "La", "La", "La", "Si", "Si", "Si", "Si", "La", "La", "La", "La", "O", "O", "O", "O", "O", "O", "O", "O", "O", "O", "Ti", "Ti", "Ti", "Ti", "Ti", "Ti", "Ti", "Ti", "Ti", "Ti", "Al", "Al", "Al", "Al", "Al", "Al", "Al", "Al", "Al", "Al", "Ti", "Ti", "Ti", "Ti", "Ti", "Ti", "Ti", "Ti", "Ti", "Ti", "Al", "Al", "Al", "Al", "Al", "Al", "Al", "Al", "Al", "Al", "Ti", "Ti", "Ti", "Ti", "Ti", "Ti", "Ti", "Ti", "Ti", "Ti", "Al", "Al", "Al", "Al", "Al", "Al", "Al", "Al", "Al", "Al", "Ti", "Ti", "Ti", "Ti", "Ti", "Ti", "Ti", "Ti", "Ti", "Ti", "Al", "Al", "Al", "Al", "Al", "Al", "Al", "Al", "Al", "Al"], "positions_angstrom": [[-1.15, -6.846, 5.5], [-1.15, -14.309, 5.5], [-4.599, -3.569, 5.762], [-4.599, -11.032, 5.762], [-7.136, -4.725, 5.928], [-7.136, -12.188, 5.928], [-2.465, -1.864, 6.047], [-2.465, -9.327, 6.047], [-7.154, -0.92, 6.165], [-7.154, -8.383, 6.165], [-2.511, -4.778, 6.361], [-2.511, -12.241, 6.361], [-8.574, -6.558, 6.425], [-8.574, -14.021, 6.425], [-1.699, -0.537, 6.542], [-1.699, -8.0, 6.542], [-5.698, -4.396, 6.633], [-5.698, -11.859, 6.633], [-8.412, -2.763, 6.858], [-8.412, -10.226, 6.858], [-4.842, -1.312, 6.825], [-4.842, -8.775, 6.825], [-0.263, -4.585, 7.126], [-0.263, -12.048, 7.126], [-4.922, -5.688, 7.206], [-4.922, -13.15, 7.206], [-0.341, -0.945, 7.402], [-0.341, -8.408, 7.402], [-2.771, -7.141, 7.454], [-2.771, -14.604, 7.454], [-6.142, -3.252, 7.765], [-6.142, -10.715, 7.765], [-2.663, -4.26, 8.635], [-2.663, -11.723, 8.635], [-6.057, -0.319, 8.937], [-6.057, -7.782, 8.937], [-8.469, -6.477, 8.927], [-8.469, -13.94, 8.927], [-3.936, -1.86, 9.116], [-3.936, -9.323, 9.116], [-8.627, -2.799, 9.195], [-8.627, -10.262, 9.195], [-3.975, -6.371, 9.443], [-3.975, -13.834, 9.443], [-0.358, -4.665, 9.576], [-0.358, -12.128, 9.576], [-3.194, -3.145, 9.734], [-3.194, -10.608, 9.734], [-7.126, -6.886, 9.789], [-7.126, -14.349, 9.789], [-0.274, -0.926, 9.946], [-0.274, -8.388, 9.946], [-6.35, -2.574, 10.086], [-6.35, -10.037, 10.086], [-1.666, -6.518, 10.34], [-1.666, -13.981, 10.34], [-6.379, -5.594, 10.385], [-6.379, -13.058, 10.385], [-1.83, -2.76, 10.556], [-1.83, -10.223, 10.556], [-4.241, -4.008, 10.637], [-4.241, -11.471, 10.637], [-7.688, -0.508, 10.896], [-7.688, -7.971, 10.896], [-4.149, -6.99, 11.854], [-4.135, -14.427, 11.783], [-7.631, -3.323, 12.024], [-7.578, -11.009, 12.175], [-0.199, -4.802, 12.188], [-0.285, -12.23, 12.149], [-5.508, -1.835, 12.331], [-5.5, -9.357, 12.361], [-0.415, -0.946, 12.38], [-0.397, -8.477, 12.415], [-5.375, -4.89, 12.686], [-5.455, -12.358, 12.648], [-1.828, -6.583, 12.764], [-1.853, -14.045, 12.749], [-4.693, -0.576, 12.887], [-4.686, -8.099, 12.951], [-8.564, -4.268, 12.966], [-8.655, -11.885, 13.042], [-1.778, -2.853, 13.116], [-1.747, -10.34, 13.119], [-7.879, -1.103, 13.22], [-7.878, -8.67, 13.316], [-3.092, -4.73, 13.525], [-3.174, -12.202, 13.536], [-7.593, -5.388, 13.572], [-7.983, -13.224, 13.648], [-3.333, -1.038, 13.666], [-3.32, -8.558, 13.733], [-5.699, -7.244, 13.91], [-5.645, -14.572, 13.841], [-9.18, -3.181, 14.051], [-9.217, -10.801, 14.148], [-5.31, -4.244, 15.14], [-5.707, -11.747, 14.975], [-9.171, -0.475, 15.422], [-8.958, -7.137, 15.091], [-1.87, -6.615, 15.291], [-1.922, -14.211, 15.433], [-6.227, -1.662, 15.485], [-7.144, -9.475, 15.581], [-2.108, -2.77, 15.545], [-1.917, -10.407, 15.559], [-6.854, -6.256, 15.893], [-7.031, -13.91, 15.938], [-3.156, -4.744, 16.142], [-3.396, -12.216, 15.932], [-6.092, -3.15, 16.102], [-6.237, -10.69, 16.106], [-0.436, -6.691, 16.09], [-0.563, -14.53, 16.266], [-3.715, -1.035, 16.149], [-3.111, -8.514, 16.284], [-9.534, -2.774, 16.402], [-9.451, -10.487, 16.6], [-4.843, -7.031, 16.913], [-4.839, -13.882, 16.862], [-10.015, -5.217, 16.81], [-9.51, -13.19, 16.797], [-5.046, -3.046, 17.398], [-4.859, -10.304, 16.918], [-7.46, -3.91, 16.441], [-7.166, -11.675, 17.063], [-1.025, -0.482, 17.615], [-0.645, -7.986, 17.076], [-14.619, -16.635, 19.193], [-19.527, -16.548, 19.281], [-14.703, -19.446, 19.153], [-19.609, -19.756, 18.991], [-14.706, -22.242, 18.806], [-19.626, -22.665, 19.006], [-14.585, -25.353, 18.99], [-19.548, -25.513, 19.523], [-14.559, -28.746, 18.823], [-19.4, -28.373, 18.906], [-12.229, -15.158, 19.154], [-17.094, -15.172, 19.088], [-12.14, -18.1, 19.244], [-17.314, -18.098, 19.263], [-12.292, -20.999, 19.269], [-17.153, -21.079, 19.198], [-12.29, -24.033, 19.35], [-17.138, -23.954, 19.216], [-12.23, -26.994, 19.158], [-17.129, -26.818, 18.988], [-11.438, -16.54, 21.439], [-16.327, -16.592, 21.395], [-11.428, -19.574, 21.485], [-16.291, -19.561, 21.422], [-11.427, -22.521, 21.478], [-16.272, -22.517, 21.468], [-11.506, -25.532, 21.511], [-16.304, -25.527, 21.387], [-11.428, -28.514, 21.362], [-16.296, -28.49, 21.33], [-13.877, -15.044, 21.393], [-18.695, -15.014, 21.373], [-13.847, -18.08, 21.419], [-18.755, -18.113, 21.451], [-13.868, -21.04, 21.396], [-18.716, -21.062, 21.386], [-13.907, -23.995, 21.408], [-18.689, -23.931, 21.478], [-13.882, -27.05, 21.336], [-18.698, -27.1, 21.459], [-13.057, -16.568, 23.699], [-17.91, -16.568, 23.699], [-13.057, -19.553, 23.699], [-17.91, -19.553, 23.699], [-13.057, -22.538, 23.699], [-17.91, -22.538, 23.699], [-13.057, -25.523, 23.699], [-17.91, -25.523, 23.699], [-13.057, -28.508, 23.699], [-17.91, -28.508, 23.699], [-15.483, -15.075, 23.699], [-20.336, -15.075, 23.699], [-15.483, -18.06, 23.699], [-20.336, -18.06, 23.699], [-15.483, -21.045, 23.699], [-20.336, -21.045, 23.699], [-15.483, -24.031, 23.699], [-20.336, -24.031, 23.699], [-15.483, -27.016, 23.699], [-20.336, -27.016, 23.699], [-14.628, -16.568, 26.006], [-19.48, -16.568, 26.006], [-14.628, -19.553, 26.006], [-19.48, -19.553, 26.006], [-14.628, -22.538, 26.006], [-19.48, -22.538, 26.006], [-14.628, -25.523, 26.006], [-19.48, -25.523, 26.006], [-14.628, -28.508, 26.006], [-19.48, -28.508, 26.006], [-12.201, -15.075, 26.006], [-17.054, -15.075, 26.006], [-12.201, -18.06, 26.006], [-17.054, -18.06, 26.006], [-12.201, -21.045, 26.006], [-17.054, -21.045, 26.006], [-12.201, -24.031, 26.006], [-17.054, -24.031, 26.006], [-12.201, -27.016, 26.006], [-17.054, -27.016, 26.006]]}, "notes_on_the_results": {"warnings": ["The ceramic's top, from which the height is taken, is at its highest O, and 0.39 Å above the bare face's. Of the atoms in its outer 1 Å, 8 of 10 O have risen by 0.11 to 0.61 Å, 1 of 4 La has risen by 0.23 Å, 2 of 10 O have sunk by 0.15 to 0.51 Å and 1 of 4 La has sunk by 0.15 Å. The rest have kept their heights within 0.1 Å.", "By PET-MAD's energies of known phases, these two would react, by 0.21 eV an atom. This is their contact before any new phase has grown."]}, "run_times": ["search of a film's placings with PET-MAD (208 atoms): 260 s on 16 vCPUs (AMD EPYC).", "r²SCAN+rVV10 relaxation of a slab, 5 runs (80 to 208 atoms): 53 to 1,853 s each on 16 vCPUs (AMD EPYC).", "r²SCAN+rVV10 levels of a slab (208 atoms): 153 s on 16 vCPUs (AMD EPYC)."]}